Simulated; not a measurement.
{"formula": "LaAuSn2", "space_group": "Immm", "property": "plasma frequency and Fermi velocity", "method": {"name": "r²SCAN", "program": "The DFT code and BoltzTraP2 26.3.1", "known_error": "In our tests on 28 metals, its plasma frequencies missed the measured ones by 13% in the median and were mostly too high, most of all in the magnets Fe and FeSn, at 1.7 and 2.6 times the measured."}, "notes": ["BoltzTraP2 interpolated the bands from 4348 irreducible k-points. The sums over the Fermi surface are at 300 K, without spin–orbit coupling. The plasma frequency is Drude's, unscreened. All electrons are taken to have one mean free path λ, which isn't calculated. Correlations that make electrons heavier are left out.", "The remaining notes are on the crystal's structure and ground state.", "r²SCAN puts grey tin, the reference for Sn, about 0.1 eV per atom too far below white tin, the metal (against the real difference in Mehl et al., arXiv:2010.07168). So a metal's formation energy can be about 0.1 eV too high for each Sn atom, as our fit to measured intermetallics also finds, with a wide scatter. That changes its energy above the hull only where elemental Sn is a competing phase."], "structure": {"cell": {"a": 4.734, "b": 9.55, "c": 18.657}, "sites": [["La", "4g", 0, 0.246, 0], ["La", "4i", 0, 0, 0.2002], ["Au", "8l", 0, 0.254, 0.3537], ["Sn", "4i", 0, 0, 0.4246], ["Sn", "4j", 0.5, 0, 0.0744], ["Sn", "8l", 0, 0.3461, 0.1963]], "relaxed_in": "r²SCAN", "starting_structure": "a calculated one from the Alexandria database"}, "values": {"plasma_frequency_eV": 2.62, "rms_fermi_velocity_1e5_m_per_s": 4.31, "resistivity_times_mean_free_path_1e-16_ohm_m2": 34.3, "lowest_plasma_frequency_eV": 2.34, "highest_plasma_frequency_eV": 2.82, "resistivity_times_mean_free_path_along_best_axis_1e-16_ohm_m2": 28.1, "resistivity_times_mean_free_path_along_worst_axis_1e-16_ohm_m2": 38.7}, "ground_state": {"method": "r²SCAN", "program": "dft", "energy_above_hull_meV_per_atom": 45, "magnetic_order": "none"}, "notes_on_the_results": {"notes": ["The plasma frequency is 2.82 eV along a, 2.68 along c and 2.34 along b, with a root mean square of 2.62. On their own k-mesh, these sums have 0.37 states per eV and atom at the Fermi level.", "The resistivity times λ is 28.1 × 10⁻¹⁶ Ω m² along a, 38.3 along c and 38.7 along b, with a harmonic mean of 34.3.", "The remaining notes are on the crystal's structure and ground state.", "Another structure of this formula, one from Alexandria in space group P2_1/m, lies 33 meV per atom below the crystal."]}, "run_times": {"this_property": ["r²SCAN single point with band energies, 15 runs (16 atoms, 135 k-points): from 27 s (bands at 42 k-points) to 3.6 min (bands at 1,087 k-points) on 16 vCPUs (Intel Xeon), summing to 28 min.", "BoltzTraP2, band interpolation and Boltzmann transport, 5 runs (16 atoms, 8 bands): from 5 s (42 irreducible k-points) to 12 s (1,547 irreducible k-points) on 4 vCPUs (AMD EPYC), summing to 34 s.", "BoltzTraP2, band interpolation and Boltzmann transport (16 atoms, 8 bands, 4,348 irreducible k-points): 53 s on 32 vCPUs (Intel Xeon).", "Together these used 7.9 vCPU-hours."]}}